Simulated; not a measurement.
{"formula": "Pd6AuAl", "space_group": "P4/mmm", "property": "optical response and colour of a metal", "method": {"name": "r²SCAN", "program": "dft", "known_error": "In our tests on 21 metals, its reflectance near 633 nm missed the measured one by 4 percentage points in the median, but by 19 to 28 in copper, TiN and AuAl₂, and in an earlier test by 38 in VN."}, "notes": ["The spectrum is that of independent particles, without local fields or spin–orbit coupling. The free electrons' damping isn't calculated, but taken as 0.1 eV. The transitions between bands are smeared by 0.1 eV, and their lifetimes, which would smooth peaks and dips, are left out.", "A reflectance is a flat surface's at normal incidence, and the colour is that of its mirror reflection in daylight. They and ε are means over polarisations. The film is free-standing and has that mean ε, and the sunlight is AM1.5G. The sphere is far smaller than the wavelength, and a value for a range is a mean over photon energy.", "The lowest plasmon is taken as the first energy at which ε₁ rises through zero with an ε₂ under 2, or under 5 if that zero is sharp."], "values": {"unscreened_plasma_energy_of_free_electrons_eV": 5.55, "least_unscreened_plasma_energy_over_polarisations_eV": 5.49, "polarisation_of_plasmon_and_onset": "none, as they are those of the mean ε", "lowest_plasmon_eV": null, "interband_onset_eV": null, "reflectance_percent": {"450 nm": 57, "550 nm": 61, "633 nm": 64, "650 nm": 65}, "permittivity_at_633_nm": {"ε1": -9.5, "ε2": 18}, "interband_ε2": {"0.5 eV": 84, "0.75 eV": 44, "1 eV": 33, "1.25 eV": 25, "1.5 eV": 22, "2 eV": 17, "3 eV": 9.5, "5 eV": 5.6}, "plasmonic_quality_−ε1/ε2_at_633_nm": 0.54, "colour_CIELAB": {"L*": 83, "a*": 1, "b*": 4, "C*": 4}, "sunlight_absorbed_by_an_opaque_piece_percent": 32, "daylight_through_a_10_nm_film_percent": 26, "width_of_hyperbolic_range_eV": 0.0, "absorption_of_a_small_sphere_in_water_um2_per_um3": {"400 to 700 nm": 20, "700 to 1350 nm": 4.4}, "mean_interband_ε2_from_800_to_2500_nm": 37}, "structure": {"cell": {"a": 3.96, "c": 7.659}, "sites": [["Pd", "1a", 0, 0, 0], ["Pd", "1b", 0, 0, 0.5], ["Pd", "4i", 0, 0.5, 0.2618], ["Au", "1c", 0.5, 0.5, 0], ["Al", "1d", 0.5, 0.5, 0.5]], "relaxed_in": "r²SCAN", "starting_structure": "a calculated one from the Alexandria database"}, "ground_state": {"method": "r²SCAN", "program": "dft", "energy_above_hull_meV_per_atom": 28, "magnetic_order": "none"}, "notes_on_the_results": {"notes": ["The free electrons' plasma energy is 5.55 eV (5.6 across c and 5.5 along c). The mean ε₁ first rises through zero at 6.80 eV, but with an ε₂ of 3.2 that is too damped to count as a plasmon. With such a loss a zero counts only if its width is under a fifth of its energy, and this one's width is more than that energy. The mean ε has no plasmon up to 24 eV.", "The mean ε₂ of the transitions between bands is already over 1 at 0.3 eV, the lowest energy that is looked at, so no onset is given.", "The absorption of a small sphere of it in water has no strong, clear peak between 0.5 and 5 eV, but rises to 85 μm² per μm³ by 5 eV. The sphere's plasmon needs ε₁ near −3.5 and a small ε₂."]}, "run_times": {"this_property": ["r²SCAN single point with independent-particle optics (8 atoms, 486 k-points, 135 bands, k·p interpolation between the k-points): 1.9 min on 4 vCPUs (AMD EPYC)."]}}